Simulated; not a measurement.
{"formula": "VBr2Cl", "space_group": "Cmcm", "property": "magnetic ordering temperature, exchange couplings and magnons", "method": {"name": "r²SCAN+U+rVV10 (U = 1 eV on V) fit to collinear orders' energies, with a classical Monte Carlo", "program": "The DFT code and UppASD 6.0.2", "known_error": "On oxides and fluorides with a U it was mostly too low, and came within a quarter of the measured ordering temperature for 7 of 9 in our first test but only 1 of 11 in a second, where it gave 0.1 to 2 times the measured one, and it was far too high for a ferromagnetic iodide."}, "notes": ["The couplings are from the energies of collinear orders, with the relaxed crystal held. 16 runs were made, in cells of up to 32 atoms. The k-meshes have 12 to 48 points.", "The magnons are from linear spin-wave theory without anisotropy.", "The Curie–Weiss temperature is much rougher than an ordering temperature, and can have the wrong sign where couplings compete.", "A coupling's neighbours are the number of such pairs that an atom of its first site has, on average.", "With the same couplings, quantum spins S would have mean-field and Curie–Weiss temperatures (S + 1)/S times as large as these classical ones.", "With a U the couplings and magnons may still be too strong. Classical spins order too low, which can hide that in the temperature.", "The remaining notes are on the crystal's structure and ground state.", "In our tests on five chlorides and bromides, the gap in r²SCAN with a U was up to 1.5 eV too narrow.", "r²SCAN+U+rVV10 can choose the wrong magnetic order, or give one to a crystal that really has none."], "caution": "Some of these results are doubtful; see the notes after them.", "values": {"neel_temperature_K": null, "mean_field_temperature_K": 145, "curie_weiss_temperature_K": -60, "model_keeps_the_order": true, "magnon_bandwidth_meV": 48, "fastest_magnon_speed_km_per_s": 20, "slowest_magnon_speed_km_per_s": 0.36, "mean_spins_with_what_they_induce_μB": {"V": 2.0}, "chief_couplings": [{"pair": "V–V", "distance_Å": 3.05, "neighbours": 2, "spins": "opposed", "J_meV": -13.2}, {"pair": "V–V", "distance_Å": 6.09, "neighbours": 2, "spins": "parallel", "J_meV": 5.4}, {"pair": "V–V", "distance_Å": 6.26, "neighbours": 2, "spins": "parallel", "J_meV": -0.09}, {"pair": "V–V", "distance_Å": 6.46, "neighbours": 4, "spins": "opposed", "J_meV": 0.04}, {"pair": "V–V", "distance_Å": 6.96, "neighbours": 4, "spins": "opposed", "J_meV": -0.04}, {"pair": "V–V", "distance_Å": 7.14, "neighbours": 8, "spins": "parallel", "J_meV": 0.04}]}, "structure": {"cell": {"a": 11.293, "b": 6.262, "c": 6.092}, "sites": [["V", "4a", 0, 0, 0], ["Br", "8g", 0.1546, 0.1643, 0.25], ["Cl", "4c", 0, 0.7047, 0.25]], "relaxed_in": "r²SCAN+U+rVV10 (U = 1 eV on V)", "starting_structure": "a calculated one from the Open Quantum Materials Database"}, "ground_state": {"method": "r²SCAN+U+rVV10", "program": "dft", "energy_above_hull_meV_per_atom": 39, "magnetic_order": "antiferromagnetic"}, "notes_on_the_results": {"notes": ["They are fitted to E = −Σ J e·e over pairs of unit vectors, so a positive J favours parallel spins. There are 6 couplings, out to 7.1 Å, which take in those of longer bonds. The fit misses the energies by 0.07 meV per spin, where those energies span 27 meV per spin.", "All of one atom's couplings add up to: V +37.4 meV. In such a sum each counts as positive where it favours this order. In the model, parallel spins lie 26 meV per spin above this order, with the structure held.", "In the model this order is stable against every small turn, so no spiral, canting or other order lies lower.", "In a classical Monte Carlo (UppASD) it orders at 16 K, against 145 K in mean field. Its couplings of over a twentieth of the strongest join the spins only into chains. The Monte Carlo's figure then rests on what little holds the order together, and on the shape of the sample that was simulated, so it isn't given as a value. Whether and where the real crystal orders would also depend on quantum fluctuations and on the anisotropy, which is left out."]}, "run_times": {"this_property": ["r²SCAN+U+rVV10 single point, 14 runs (spin-polarised): from 9 s (8 atoms, 48 k-points) to 28 s (16 atoms, 24 k-points) on 4 vCPUs, summing to 4.6 min.", "r²SCAN+U+rVV10 single point, 2 runs (32 atoms, 12 k-points, spin-polarised): 13 to 26 s each on 16 vCPUs (Intel Xeon).", "UppASD, classical Heisenberg Monte Carlo temperature scan with the model's ground state and spin waves (4 spins and 44 couplings per cell, supercells of some thousands of spins): 18 s on 16 vCPUs (AMD EPYC).", "Together these used 33 vCPU-minutes."]}}